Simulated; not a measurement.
{"formula": "Sc2MnAlC", "space_group": "P4/mmm", "property": "plasma frequency and Fermi velocity", "method": {"name": "r²SCAN", "program": "The DFT code and BoltzTraP2 26.3.1", "known_error": "In our tests on 28 metals, its plasma frequencies missed the measured ones by 13% in the median and were mostly too high, most of all in the magnets Fe and FeSn, at 1.7 and 2.6 times the measured."}, "notes": ["BoltzTraP2 interpolated the bands from 135 irreducible k-points. The sums over the Fermi surface are at 300 K, without spin–orbit coupling. The plasma frequency is Drude's, unscreened. All electrons are taken to have one mean free path λ, which isn't calculated. Correlations that make electrons heavier are left out.", "These are the figures of the magnetic order that is given, and can change much with that order.", "The remaining notes are on the crystal's structure and ground state.", "r²SCAN can give a metal moments that are too large, or that the real one lacks, and can choose the wrong order."], "values": {"plasma_frequency_eV": 2.94, "rms_fermi_velocity_1e5_m_per_s": 4.48, "resistivity_times_mean_free_path_1e-16_ohm_m2": 26.7, "lowest_plasma_frequency_eV": 2.42, "highest_plasma_frequency_eV": 3.17, "resistivity_times_mean_free_path_along_best_axis_1e-16_ohm_m2": 23.6, "resistivity_times_mean_free_path_along_worst_axis_1e-16_ohm_m2": 35.8}, "structure": {"cell": {"a": 4.506, "c": 3.955}, "sites": [["Sc", "2e", 0, 0.5, 0.5], ["Mn", "1a", 0, 0, 0], ["Al", "1c", 0.5, 0.5, 0], ["C", "1b", 0, 0, 0.5]], "relaxed_in": "r²SCAN", "starting_structure": "a calculated one from the Alexandria database"}, "ground_state": {"method": "r²SCAN", "program": "dft", "energy_above_hull_meV_per_atom": 4, "magnetic_order": "antiferromagnetic"}, "notes_on_the_results": {"notes": ["The plasma frequency is 3.17 eV in the ab plane and 2.42 along c, with a root mean square of 2.94. On their own k-mesh, these sums have 0.26 states per eV and atom at the Fermi level.", "The resistivity times λ is 23.6 × 10⁻¹⁶ Ω m² in the ab plane and 35.8 along c, with a harmonic mean of 26.7."]}, "run_times": {"this_property": ["r²SCAN single point with band energies, 3 runs (10 atoms, 576 k-points, spin-polarised): from 13 s (bands at 60 k-points) to 33 s (bands at 320 k-points) on 16 vCPUs (AMD EPYC), summing to 61 s.", "BoltzTraP2, band interpolation and Boltzmann transport, 2 runs (10 atoms, 8 bands): 4 s (60 irreducible k-points) and 5 s (135 irreducible k-points) on 4 vCPUs (AMD EPYC).", "Together these used 17 vCPU-minutes."]}}